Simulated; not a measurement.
{"material": "amorphous SiO₂/largely crystalline HfO₂ with an oxide layer of 75% B and 25% P", "family": "dipole layers between amorphous silica and largely crystalline hafnia", "design": {"dopant": "P", "codopant": "B", "share": 75}, "added_cations_1e14_per_cm2": {"B": 5.44, "P": 1.81}, "method": "Learned potentials made this structure. NEP89 quenched the two films, and PET-MAD relaxed them, and then, with every mass set to 25 u, melted the middle of the stack at 5000 K, held it at 3200 K for 4.5 ps, cooled it to 1400 K in 9 ps and then to 100 K, and relaxed it. r²SCAN at 500 eV (PAW, Γ point, dipole correction) then relaxed it for up to 12 steps, towards 0.12 eV/Å. Atoms tagged 0 stayed where the potentials put them, and those tagged 2 moved as one body. The undoped stacks' and crystalline oxides' values were calculated beforehand in the DFT code, with the same PAW files. A threshold shift is the vacuum step of a blank, which is the same stack with a layer of HfO₂, less this stack's. In trials with P alone, no chain of bonds joined the silica to the hafnia in 3 of 16 cells. The shift of such a cell is that of two separate faces with the oxide between them, and not of a bonded gate stack.", "check_against_measurements": "This method missed its check: for six elements, differences between mean shifts were 0.32 V off, where 0.25 was allowed and predicting no change gives 0.44. That supports a large change's direction, and not its size. The other quantities are unchecked. No measured shift was compared for B. No measured shift was compared for P.", "limits": "There is no silicon channel, gate metal or fixed charge, and the layer was put at the interface by hand. The potentials have no explicit long-range electrostatics. PET-MAD's energies favour large dipoles more than r²SCAN's do, so it probably exaggerates differences between layers. The slab's free faces can set its gap. The melt's height is fixed by an assumed volume for each oxide, which the added thickness mostly repeats.", "note": "This is one small glass. Its step scatters from glass to glass by 0.6 to 1.2 V, depending on the layer, so only the mean of many is a prediction. A state's shares are as the DFT code divides it among the atoms, and another division would give other shares.", "zero_of_the_shifts": "The blank only adds HfO₂ to HfO₂, which should shift nothing, yet its vacuum step lies 0.26 ± 0.05 V from that of the stack with no layer, for an unknown cause. So the zero of these shifts is unsure by about that much, and those from the blank were mostly more negative than the measured ones.", "threshold_shift_of_all_cells_V": {"mean": -0.31, "standard_error": 0.099, "cells": 124, "mean_from_the_stack_with_no_layer": -0.061}, "r2SCAN": {"vacuum_step_hafnia_less_silica_eV": -3.327, "slab_gap_eV": 2.723, "highest_filled_state_shares": {"O": 0.95, "Si": 0.03, "Hf": 0.01, "B": 0.01, "P": 0.0}, "lowest_empty_state_shares": {"O": 0.39, "Si": 0.0, "Hf": 0.61, "B": 0.0, "P": 0.0}, "threshold_shift_V": 1.988, "largest_force_left_eV_per_angstrom": 0.073, "dopants": {"B": {"effective_coordination_number": 2.92, "oxygen_bond_angstrom": 1.368, "share_of_its_oxygens_on_Si": 0.38, "share_of_its_oxygens_on_Hf": 0.44}, "P": {"effective_coordination_number": 3.93, "oxygen_bond_angstrom": 1.544, "share_of_its_oxygens_on_Si": 0.12, "share_of_its_oxygens_on_Hf": 0.75}}, "Si_O_Si_bridges": 43, "oxygens_on_one_Si": 10, "O_O_bonds": 0}, "structure_from_the_learned_potentials": {"cell_angstrom": [10.5, 10.5, 29.0], "elements": "O Si O O O O Si O O O Si O O O Si O O Si O Si O Si O O O Si O Si Si O Si Si O O O O Si O O O O O Si O O O O O Si Si Si Si O O O O O O O O Si O O Si Si Si O O Si O Si O Hf O O O Hf Hf Hf O O O Hf Hf O O O Hf Hf O O Hf O O O O Hf O O Hf Hf Hf O O O O O O Hf O Hf O O O O O Hf O Hf Hf O Hf O Hf O O O O O O Hf O Hf O O O O O Hf Hf O O O O B O P B B O O O O P O O O O O B B O O B O O", "tags": "1010111101100101101110101000101111011100001000010010101001000001011011002222222111221221121211111221122211222111212121212121212122112212121112111111111111111111111111", "positions_angstrom": [[4.672, 3.793, 14.199], [9.276, 6.598, 8.731], [1.166, 9.619, 10.151], [2.996, 5.014, 5.014], [8.123, 2.101, 10.926], [10.144, 10.308, 12.368], [9.692, 4.205, 13.258], [9.316, 8.547, 14.458], [1.563, 6.036, 6.745], [8.99, 6.08, 10.228], [0.03, 0.09, 10.777], [9.256, 2.443, 7.298], [2.486, 1.594, 8.738], [7.566, 9.789, 13.144], [8.118, 1.306, 7.188], [9.144, 10.402, 9.937], [2.572, 2.635, 15.406], [5.619, 5.34, 8.285], [3.182, 0.208, 11.291], [2.793, 9.475, 10.292], [7.003, 6.502, 11.74], [3.418, 9.474, 7.268], [2.497, 4.078, 13.168], [8.483, 7.932, 8.213], [6.411, 1.625, 12.859], [4.455, 5.193, 5.717], [5.246, 6.572, 5.354], [1.819, 4.564, 6.081], [6.364, 0.065, 12.424], [4.248, 5.209, 7.375], [3.378, 2.906, 13.944], [1.464, 2.558, 9.582], [1.913, 6.013, 11.423], [0.222, 3.977, 12.037], [0.328, 7.123, 8.677], [4.673, 5.8, 12.371], [9.086, 9.202, 13.01], [2.312, 3.536, 10.56], [0.644, 3.569, 8.586], [4.739, 2.2, 7.431], [10.146, 8.079, 6.303], [4.772, 8.794, 6.692], [8.605, 6.565, 11.728], [6.522, 4.073, 7.766], [7.016, 1.912, 6.154], [3.622, 9.763, 8.871], [6.17, 6.789, 7.813], [6.601, 10.468, 10.805], [5.922, 2.996, 6.675], [5.887, 7.631, 6.439], [7.789, 0.784, 10.053], [8.675, 8.676, 6.787], [3.424, 1.477, 13.236], [8.685, 10.321, 6.836], [0.525, 1.611, 10.495], [0.257, 4.085, 5.978], [2.465, 3.141, 6.603], [9.207, 5.734, 12.998], [2.119, 8.528, 7.121], [7.323, 1.287, 8.602], [10.026, 3.853, 7.432], [3.101, 0.407, 6.535], [5.366, 3.873, 5.415], [5.843, 5.425, 11.399], [0.922, 7.451, 7.184], [7.306, 2.761, 12.158], [6.389, 3.926, 11.598], [9.201, 5.213, 7.832], [1.745, 4.453, 11.766], [5.372, 5.435, 9.845], [3.167, 1.871, 7.283], [7.318, 8.254, 5.949], [9.761, 2.551, 22.456], [8.406, 9.555, 23.917], [3.155, 6.05, 23.927], [8.406, 6.05, 23.918], [9.774, 6.05, 22.45], [7.104, 4.298, 23.556], [9.774, 9.552, 22.448], [9.635, 6.181, 20.315], [4.262, 0.879, 18.302], [5.431, 7.734, 18.6], [1.859, 7.8, 23.557], [7.111, 7.801, 23.548], [2.405, 3.6, 17.916], [8.347, 0.815, 21.966], [5.956, 2.553, 23.985], [0.218, 7.713, 19.419], [3.637, 7.776, 19.687], [3.098, 4.293, 21.976], [9.651, 2.64, 20.375], [1.851, 0.803, 23.564], [1.342, 1.868, 19.695], [6.787, 1.076, 18.138], [7.753, 6.593, 16.557], [7.037, 2.767, 19.974], [5.636, 9.802, 18.077], [0.703, 2.551, 23.986], [5.626, 4.298, 22.172], [5.485, 2.674, 18.425], [3.148, 4.579, 19.664], [4.521, 6.051, 22.454], [0.378, 4.298, 22.174], [5.966, 6.056, 23.976], [0.115, 1.729, 15.967], [9.602, 10.127, 16.594], [3.11, 7.803, 21.972], [5.625, 0.805, 22.172], [4.509, 2.552, 22.463], [2.022, 6.488, 19.44], [3.028, 0.848, 19.874], [7.096, 5.998, 19.571], [5.967, 9.549, 23.978], [6.736, 9.262, 16.59], [5.636, 7.802, 22.16], [4.097, 2.63, 20.189], [7.104, 0.804, 23.555], [4.224, 9.626, 20.314], [4.521, 9.552, 22.456], [7.804, 7.832, 19.945], [3.147, 2.554, 23.945], [3.971, 5.753, 14.24], [8.348, 4.292, 21.968], [8.262, 4.423, 19.803], [0.714, 6.054, 23.981], [9.63, 9.166, 20.386], [3.155, 9.554, 23.928], [4.767, 4.676, 18.593], [0.377, 0.805, 22.173], [3.096, 0.814, 21.977], [6.086, 6.037, 17.353], [1.778, 9.429, 19.284], [1.853, 4.298, 23.563], [8.398, 2.553, 23.936], [0.922, 8.095, 17.442], [0.388, 7.802, 22.163], [4.53, 3.075, 16.712], [8.361, 7.803, 21.963], [8.025, 0.967, 19.753], [8.51, 8.439, 16.282], [7.019, 4.033, 17.605], [0.713, 9.548, 23.979], [4.31, 6.093, 20.455], [9.009, 7.878, 18.35], [0.0, 1.859, 19.562], [2.914, 5.016, 15.953], [3.092, 3.619, 16.52], [9.88, 2.814, 15.583], [2.606, 7.1, 11.978], [2.767, 7.145, 13.329], [3.369, 8.866, 17.565], [9.296, 4.127, 18.132], [5.13, 6.39, 15.722], [1.882, 9.249, 17.675], [3.04, 8.066, 11.056], [8.39, 3.273, 13.209], [8.623, 3.043, 16.118], [9.775, 1.009, 18.799], [9.124, 8.07, 11.859], [0.086, 0.485, 16.524], [8.35, 3.754, 17.223], [10.368, 3.725, 14.672], [6.966, 9.658, 19.725], [3.817, 0.418, 12.46], [4.872, 10.103, 12.829], [1.465, 0.048, 16.962]]}, "structure_after_r2SCAN": {"cell_angstrom": [10.5, 10.5, 29.0], "elements": "O Si O O O O Si O O O Si O O O Si O O Si O Si O Si O O O Si O Si Si O Si Si O O O O Si O O O O O Si O O O O O Si Si Si Si O O O O O O O O Si O O Si Si Si O O Si O Si O Hf O O O Hf Hf Hf O O O Hf Hf O O O Hf Hf O O Hf O O O O Hf O O Hf Hf Hf O O O O O O Hf O Hf O O O O O Hf O Hf Hf O Hf O Hf O O O O O O Hf O Hf O O O O O Hf Hf O O O O B O P B B O O O O P O O O O O B B O O B O O", "tags": "1010111101100101101110101000101111011100001000010010101001000001011011002222222111221221121211111221122211222111212121212121212122112212121112111111111111111111111111", "positions_angstrom": [[4.791, 4.124, 14.107], [9.276, 6.598, 8.731], [1.262, 9.768, 10.236], [2.996, 5.014, 5.014], [8.152, 2.332, 10.818], [10.214, 10.537, 12.361], [9.792, 4.532, 13.123], [9.618, 8.836, 14.425], [1.563, 6.036, 6.745], [8.981, 6.171, 10.244], [0.129, 0.274, 10.787], [9.256, 2.443, 7.298], [2.486, 1.594, 8.738], [7.692, 10.002, 13.298], [8.118, 1.306, 7.188], [9.267, 10.61, 9.912], [2.874, 3.02, 15.482], [5.619, 5.34, 8.285], [3.33, 0.401, 11.311], [2.89, 9.648, 10.332], [6.945, 6.898, 11.542], [3.418, 9.474, 7.268], [2.548, 4.206, 13.088], [8.483, 7.932, 8.213], [6.585, 1.869, 12.86], [4.455, 5.193, 5.717], [5.246, 6.572, 5.354], [1.819, 4.564, 6.081], [6.518, 0.285, 12.508], [4.248, 5.209, 7.375], [3.525, 3.186, 13.905], [1.545, 2.652, 9.575], [2.127, 6.202, 11.355], [0.301, 4.382, 11.887], [0.328, 7.123, 8.677], [4.729, 6.018, 12.289], [9.204, 9.422, 12.991], [2.411, 3.695, 10.474], [0.644, 3.569, 8.586], [4.739, 2.2, 7.431], [10.146, 8.079, 6.303], [4.772, 8.794, 6.692], [8.545, 6.825, 11.65], [6.522, 4.073, 7.766], [7.016, 1.912, 6.154], [3.622, 9.763, 8.871], [6.17, 6.789, 7.813], [6.786, 10.597, 10.914], [5.922, 2.996, 6.675], [5.887, 7.631, 6.439], [7.879, 0.933, 10.055], [8.675, 8.676, 6.787], [3.57, 1.715, 13.272], [8.685, 10.321, 6.836], [0.649, 1.787, 10.6], [0.257, 4.085, 5.978], [2.465, 3.141, 6.603], [9.031, 5.944, 12.924], [2.119, 8.528, 7.121], [7.323, 1.287, 8.602], [10.026, 3.853, 7.432], [3.101, 0.407, 6.535], [5.366, 3.873, 5.415], [5.929, 5.647, 11.353], [0.922, 7.451, 7.184], [7.508, 2.985, 12.15], [6.699, 4.298, 11.777], [9.201, 5.213, 7.832], [1.881, 4.651, 11.67], [5.403, 5.385, 9.851], [3.167, 1.871, 7.283], [7.318, 8.254, 5.949], [10.069, 3.374, 22.33], [8.714, 10.378, 23.791], [3.463, 6.874, 23.801], [8.714, 6.874, 23.792], [10.082, 6.873, 22.324], [7.412, 5.122, 23.43], [10.082, 10.375, 22.322], [9.934, 6.995, 20.2], [4.554, 1.684, 18.188], [5.684, 8.51, 18.472], [2.167, 8.624, 23.431], [7.419, 8.625, 23.422], [2.76, 4.197, 17.898], [8.655, 1.638, 21.84], [6.264, 3.376, 23.859], [0.532, 8.488, 19.262], [3.926, 8.576, 19.573], [3.406, 5.117, 21.85], [9.963, 3.458, 20.238], [2.159, 1.626, 23.438], [1.605, 2.581, 19.603], [7.073, 1.858, 18.03], [7.953, 7.316, 16.514], [7.334, 3.544, 19.894], [5.916, 10.578, 17.939], [1.012, 3.374, 23.86], [5.934, 5.122, 22.046], [5.777, 3.446, 18.34], [3.426, 5.368, 19.561], [4.83, 6.875, 22.328], [0.686, 5.122, 22.047], [6.274, 6.88, 23.85], [0.323, 2.423, 15.92], [9.905, 10.761, 16.414], [3.418, 8.626, 21.846], [5.933, 1.628, 22.046], [4.817, 3.376, 22.337], [2.319, 7.238, 19.333], [3.329, 1.652, 19.741], [7.38, 6.806, 19.538], [6.275, 10.373, 23.852], [6.998, 10.023, 16.479], [5.944, 8.626, 22.034], [4.41, 3.412, 20.111], [7.412, 1.627, 23.429], [4.522, 10.433, 20.193], [4.829, 10.376, 22.33], [8.136, 8.622, 19.815], [3.455, 3.377, 23.819], [4.154, 6.113, 14.176], [8.656, 5.115, 21.842], [8.536, 5.224, 19.672], [1.022, 6.878, 23.854], [9.952, 9.957, 20.247], [3.463, 10.377, 23.802], [5.036, 5.452, 18.505], [0.686, 1.629, 22.047], [3.404, 1.638, 21.851], [6.281, 6.777, 17.257], [2.098, 10.154, 19.165], [2.161, 5.122, 23.437], [8.706, 3.376, 23.81], [1.292, 8.815, 17.307], [0.696, 8.625, 22.037], [4.86, 3.834, 16.622], [8.669, 8.627, 21.837], [8.302, 1.748, 19.624], [8.75, 9.112, 16.166], [7.319, 4.828, 17.587], [1.022, 10.372, 23.853], [4.596, 6.902, 20.342], [9.326, 8.64, 18.206], [0.273, 2.638, 19.426], [3.004, 5.478, 15.817], [3.356, 4.151, 16.452], [10.084, 3.488, 15.514], [2.752, 7.285, 11.956], [2.844, 7.362, 13.323], [3.695, 9.691, 17.43], [9.604, 4.995, 18.01], [5.319, 6.89, 15.61], [2.201, 10.002, 17.544], [3.206, 8.275, 11.106], [8.715, 3.335, 13.149], [8.857, 3.774, 16.089], [10.032, 1.817, 18.643], [9.142, 8.298, 11.838], [0.348, 1.17, 16.417], [8.642, 4.562, 17.144], [10.549, 4.331, 14.551], [7.264, 10.426, 19.592], [3.956, 0.65, 12.485], [5.015, 10.356, 12.9], [1.727, 0.796, 16.886]]}, "run_times": ["melt and quench of 2 cells with the learned potential PET-MAD, 64 runs (166 atoms): 1,981 to 5,864 s each on 4 vCPUs (AMD EPYC, Intel Xeon).", "r²SCAN relaxation, 127 runs (166 atoms): 99 to 917 s each on 16 vCPUs (AMD EPYC, Intel Xeon).", "HSE06 single point, 4 runs (166 atoms): 399 to 1,049 s each on 16 vCPUs (AMD EPYC, Intel Xeon)."]}